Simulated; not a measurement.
{"formula": "MgAu4Zn3", "space_group": "P4/mmm", "property": "Mössbauer parameters", "of": {"nucleus": "197Au"}, "method": {"name": "r²SCAN", "program": "dft", "known_error": "Those of linear gold(I) were 11 to 38% too small, and those of square-planar gold(III) up to 1.9 mm/s off, most of all where the measured one is near zero."}, "notes": ["Spin–orbit coupling is left out, which can move the gradients at and beside Au. In our tests it moved some heavy elements' by next to nothing, and Bi's in Bi₂Se₃ by over half.", "The line was fitted to shifts from −1.47 to +2.45 mm/s, so one outside that range may be further off."], "structure": {"cell": {"a": 4.419, "c": 6.567}, "sites": [["Mg", "1a", 0, 0, 0], ["Au", "4i", 0, 0.5, 0.2572], ["Zn", "1b", 0, 0, 0.5], ["Zn", "1c", 0.5, 0.5, 0], ["Zn", "1d", 0.5, 0.5, 0.5]], "relaxed_in": "r²SCAN", "starting_structure": "a calculated one from the Alexandria database"}, "values": {"sites": {"Au": {"isomer_shift_mm_per_s": null, "quadrupole_splitting_mm_per_s": 0.38, "Vzz_1e21_V_per_m2": 3.33, "asymmetry": 0.64, "Vzz_axis": "along c"}}}, "ground_state": {"method": "r²SCAN", "program": "dft", "energy_above_hull_meV_per_atom": 7, "magnetic_order": "none"}, "notes_on_the_results": {"notes": ["The parameters are for atoms at rest. Velocities are for the γ ray of 77.3 keV. The splitting has the sign of eQVzz, for the ground level's tabulated quadrupole moment Q of +547 mb (Stone, IAEA, INDC(NDS)-0833, 2021).", "At Au the isomer shift comes out as +2.54 mm/s.", "By Löwdin's projections in the DFT code, Au's d orbitals hold 9.80 electrons, and dxy + dx²−y² − (dxz + dyz)/2 − dz² is 0.00, with z along the axis of Vzz. These counts move charge from anions to cations, so they compare only between sites with like neighbours, and to about 0.03 electron. A positive imbalance makes Vzz more positive, but uneven p orbitals, which aren't counted, often outweigh it.", "The isomer shift is against a source in Pt, from the density at the nucleus by a straight line that is fitted to the measured shifts of 12 sites. It misses those by nearly a fifth of their range, so the shift isn't given as a value."]}, "run_times": {"this_property": ["r²SCAN single point with electric field gradients (8 atoms, 3,042 k-points): 57 s on 4 vCPUs (Intel Xeon).", "r²SCAN single point with electric field gradients on a coarser k-mesh as a check (8 atoms, 1,400 k-points): 28 s on 4 vCPUs (Intel Xeon).", "r²SCAN single point (8 atoms, 640 k-points): 24 s on 4 vCPUs (AMD EPYC).", "Together these used 7.3 vCPU-minutes."]}}